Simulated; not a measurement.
{"material": "amorphous As₄₃Se₅₇", "family": "infrared chalcogenide glasses", "design": {"base": "As", "second": "Se", "second_percent": 57, "third": null, "third_percent": 0, "fourth": null, "fourth_percent": 0}, "nominal_atomic_percent": {"As": 43.0, "Se": 57.0}, "method": "One cell of this glass, which learned potentials quenched from the melt and DFT then relaxed. One cell's values scatter about the glass's. The melts were cooled under a load, which was chosen to bring six trial glasses near their measured densities. So fast a quench leaves more disorder than a real glass has, and the composition may really crystallise or unmix. VASP then calculated the cells in r²SCAN+rVV10 at one k-point, without spin. A cell counts as relaxed if no force is over 0.15 eV/Å. A learned potential proposes how the ions follow a strain or a field, and directions in which it slides are pinned. That can leave one cell's modulus a fifth too high. The moduli are Voigt's averages, an upper bound. Neighbours are counted within 0.4 Å of the sum of their covalent radii but not across four-membered rings, and their means are over the atoms. The mean bond length averages each kind of bond's median. The formation energy is from the elements' crystals and molecules, whose runs had their own cutoff and k-meshes, with no correction. The electrons' responses are plain r²SCAN's. The spectrum is of independent electrons on a finer mesh, with the empty bands raised by HSE06's shift. Tauc's line is fitted where α is 100,000 to 400,000 per cm. The index is at 1550 nm, from that spectrum alone. The index leaves out the defects' absorption, below the Tauc gap or under 0.25 eV in r²SCAN. A nearly gapless cell's index can be a fifth from the others'.", "check_against_measurements": {"summary": "Against measurements on chalcogenide films and glasses, this method's mean error, and its root-mean-square error in a change, were: density 3% low and 4% (32 cases, and 1 with no value); Young's modulus 14% low and 20% (32 cases); index 7% high and 11% (18 cases); dielectric constant κ 4% high and 24% (8 cases, and 2 with no value); Tauc gap 22% low and 29% (27 cases). Over amorphous materials of all sorts, they were 1% high and 2% for 50 bond lengths, and 1% high and 13% for 53 coordination numbers. Between like materials the Tauc gap did no better than predicting no change. There were too few cases to judge dielectric constant κ. No formation energy or thermal conductivity was compared.", "properties": {"density": {"bar": "met", "least_change_taken_as_resolved": "10%"}, "Young's modulus": {"bar": "missed, with an error in a change of 20%, against a bar of 13% and 44% for predicting no change", "least_change_taken_as_resolved": "22%"}, "refractive index": {"bar": "missed, with an error in a change of 11%, against a bar of 3.5% and 22% for predicting no change", "least_change_taken_as_resolved": "13%"}, "mean bond length": {"bar": "missed, with an error in a change of 2.7% among films, against a bar of 2% and 22% for predicting no change", "least_change_taken_as_resolved": "4%"}, "mean coordination number": {"bar": "missed, with an error in a change of 13% (15% among films), against a bar of 10% and 69% for predicting no change", "least_change_taken_as_resolved": "17%"}}, "failed": {"Tauc gap, between like materials": "an error in a change of 29%, against a bar of 9% and 24% for predicting no change"}}, "atoms_in_the_cell": {"As": 42, "Se": 56}, "density_g_per_cm3": 4.494, "youngs_modulus_gpa": 17.759, "mean_coordination": 2.408, "mean_bond_length_angstrom": 2.432, "formation_energy_ev_per_atom": -0.018, "refractive_index": 2.939, "tauc_gap_ev": 1.552, "bulk_modulus_gpa": 14.067, "shear_modulus_gpa": 6.886, "hse06_gap_between_levels_at_gamma_ev": 0.358, "failures": ["It gave no response to a field. Its gap in r²SCAN is under 0.25 eV, which is too narrow for a finite field."], "structure_from_the_learned_potential": {"cubic_cell_side_angstrom": 14.166, "positions_angstrom": {"As": [[12.3, 8.113, 12.54], [7.145, 11.666, 10.498], [13.175, 12.361, 2.931], [2.32, 4.369, 13.117], [11.909, 8.778, 6.574], [4.284, 4.312, 3.767], [13.366, 11.088, 8.871], [0.235, 7.114, 1.425], [12.853, 2.352, 2.7], [4.189, 6.698, 7.851], [5.814, 8.38, 10.015], [6.098, 4.833, 9.567], [0.816, 8.437, 4.662], [9.722, 13.207, 11.706], [4.638, 3.958, 6.203], [0.504, 4.723, 4.196], [8.997, 13.219, 5.814], [12.968, 8.14, 3.204], [1.33, 11.47, 6.284], [3.679, 12.046, 6.759], [8.22, 2.018, 10.561], [6.146, 3.134, 0.834], [13.379, 13.532, 11.233], [9.629, 2.197, 1.31], [7.074, 6.687, 1.795], [0.503, 4.795, 10.205], [11.357, 6.756, 9.206], [7.875, 9.649, 9.299], [8.942, 4.295, 11.245], [4.148, 13.643, 0.66], [2.298, 1.098, 6.558], [10.16, 2.591, 5.973], [4.233, 10.224, 8.418], [6.382, 11.29, 1.781], [11.23, 13.946, 2.973], [11.722, 2.347, 9.578], [6.459, 9.139, 4.704], [10.344, 8.024, 1.221], [2.715, 0.871, 11.669], [0.433, 13.749, 5.786], [2.992, 10.09, 11.965], [11.163, 13.494, 0.512]], "Se": [[11.385, 3.797, 7.687], [8.833, 9.008, 4.078], [12.547, 11.245, 11.194], [0.659, 9.136, 0.214], [1.461, 12.986, 11.901], [13.372, 2.784, 5.022], [11.476, 1.615, 13.989], [6.794, 10.617, 7.416], [13.433, 13.527, 8.815], [13.476, 12.841, 0.583], [1.734, 10.585, 4.081], [5.405, 9.608, 12.012], [11.295, 3.984, 11.313], [11.6, 6.368, 14.09], [3.082, 2.244, 3.359], [10.98, 0.335, 6.368], [14.131, 2.423, 9.765], [5.931, 2.76, 10.808], [0.362, 3.95, 1.902], [10.887, 3.776, 2.606], [3.999, 0.715, 4.895], [6.368, 13.748, 1.595], [2.823, 4.369, 10.725], [9.499, 12.41, 3.561], [4.97, 4.957, 0.077], [2.095, 7.162, 3.071], [8.616, 6.706, 3.737], [4.722, 13.964, 12.494], [11.394, 10.956, 7.51], [0.788, 13.887, 3.427], [8.197, 8.116, 0.183], [6.211, 6.414, 11.369], [6.035, 11.437, 4.18], [10.465, 8.214, 10.906], [12.629, 6.09, 4.385], [8.391, 3.959, 0.213], [1.892, 2.034, 13.623], [6.524, 3.665, 3.262], [14.1, 5.094, 12.485], [4.133, 11.224, 0.893], [7.904, 2.291, 6.853], [3.268, 13.87, 8.244], [2.603, 5.101, 6.907], [8.953, 12.951, 9.447], [3.588, 8.721, 6.667], [8.159, 0.715, 12.552], [2.216, 9.334, 9.869], [8.419, 4.797, 8.882], [13.358, 7.876, 8.277], [5.917, 6.024, 6.293], [8.447, 11.341, 12.526], [7.674, 0.877, 4.967], [10.014, 7.481, 7.313], [2.584, 8.153, 13.377], [11.362, 9.77, 14.046], [5.472, 8.307, 2.572]]}}, "structure_relaxed_by_dft": {"cubic_cell_side_angstrom": 14.09, "positions_angstrom": {"As": [[12.31, 8.084, 12.488], [6.996, 11.628, 10.584], [13.101, 12.247, 2.725], [2.303, 4.332, 13.146], [11.916, 8.714, 6.468], [4.087, 4.291, 3.877], [13.472, 11.012, 8.797], [0.123, 7.022, 1.37], [12.632, 2.377, 2.597], [4.209, 6.774, 7.817], [5.694, 8.297, 10.187], [6.2, 4.906, 9.552], [0.659, 8.348, 4.668], [9.72, 12.994, 11.789], [4.534, 3.839, 6.282], [0.431, 4.662, 4.249], [8.9, 13.199, 5.898], [12.755, 7.96, 3.198], [1.444, 11.411, 6.145], [3.806, 12.138, 6.439], [8.138, 1.812, 10.407], [5.796, 3.069, 0.93], [13.505, 13.473, 11.118], [9.27, 2.308, 1.452], [6.864, 6.757, 1.663], [0.91, 5.029, 10.015], [11.26, 6.823, 9.201], [7.735, 9.577, 9.481], [9.095, 4.087, 11.047], [4.338, 13.791, 0.708], [2.37, 1.102, 6.218], [10.171, 2.567, 5.916], [4.324, 10.35, 8.085], [6.423, 11.271, 1.782], [11.195, 13.845, 3.1], [12.049, 2.388, 9.282], [6.44, 9.078, 4.64], [10.234, 7.905, 1.169], [2.748, 0.909, 11.622], [0.483, 13.631, 5.52], [2.687, 9.479, 11.852], [10.781, 13.438, 0.668]], "Se": [[11.41, 3.918, 7.566], [8.794, 8.878, 3.968], [12.539, 11.258, 11.099], [0.673, 9.233, 0.541], [1.637, 12.873, 11.883], [13.235, 2.559, 4.895], [11.009, 1.632, 13.97], [6.695, 10.576, 7.526], [13.628, 13.458, 8.697], [13.086, 12.809, 0.359], [1.664, 10.426, 3.962], [5.197, 9.631, 12.087], [11.419, 3.71, 11.245], [11.477, 6.278, 13.908], [2.976, 2.257, 3.154], [10.869, 0.326, 6.593], [0.326, 2.625, 9.434], [5.983, 2.834, 10.833], [0.208, 4.039, 1.904], [10.675, 3.904, 2.547], [3.99, 0.598, 4.496], [6.574, 13.746, 1.602], [3.092, 4.349, 10.874], [9.541, 12.233, 3.741], [4.436, 4.943, 0.275], [1.894, 6.912, 3.163], [8.369, 6.594, 3.584], [4.843, 0.009, 12.419], [11.632, 11.001, 7.272], [0.877, 13.703, 3.149], [8.092, 8.142, 0.104], [6.522, 6.403, 11.406], [6.088, 11.424, 4.197], [10.493, 8.379, 10.879], [12.458, 5.961, 4.499], [7.979, 3.939, 0.209], [1.857, 2.0, 13.595], [6.332, 3.713, 3.226], [13.89, 5.107, 12.099], [4.175, 11.378, 0.909], [7.863, 2.45, 6.731], [3.326, 13.897, 7.993], [2.589, 5.095, 7.094], [8.959, 12.779, 9.526], [3.571, 8.691, 6.496], [8.115, 0.706, 12.476], [2.239, 8.064, 10.103], [8.52, 4.764, 8.788], [13.286, 7.88, 8.264], [5.876, 5.865, 6.211], [8.296, 11.257, 12.618], [7.694, 0.956, 4.897], [9.947, 7.566, 7.298], [2.725, 8.239, 13.973], [11.337, 9.694, 14.07], [5.356, 8.452, 2.53]]}}, "run_times": ["melt and quench on a learned NEP in LAMMPS, and an anneal on PET-MAD-S 1.6, 6 runs (98 to 102 atoms): 964 to 1,169 s each on 4 vCPUs (AMD EPYC).", "r²SCAN+rVV10 relaxation in VASP, 6 runs (98 to 102 atoms): 335 to 1,030 s each on 16 vCPUs (AMD EPYC).", "r²SCAN response to a field in VASP, 3 runs (98 to 102 atoms): 1,243 to 3,345 s each on 16 vCPUs (AMD EPYC, Intel Xeon).", "r²SCAN+rVV10 elastic constants in VASP, 6 runs (98 to 102 atoms): 790 to 1,430 s each on 16 vCPUs (AMD EPYC).", "HSE06 levels in VASP, 4 runs (98 to 102 atoms): 122 to 321 s each on 16 vCPUs (AMD EPYC, Intel Xeon).", "r²SCAN optical spectrum in VASP, 4 runs (98 to 102 atoms): 360 to 776 s each on 16 vCPUs (AMD EPYC, Intel Xeon).", "r²SCAN+rVV10 force constants in VASP, 2 runs (102 atoms): 478 to 684 s each on 16 vCPUs (AMD EPYC).", "r²SCAN response to a field in VASP, with no result: 205 s on 16 vCPUs (AMD EPYC)."]}